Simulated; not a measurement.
{"formula": "TiFeRhIn", "space_group": "F-43m", "property": "Bader charges", "method": {"name": "r²SCAN, with Bader's analysis of the density", "program": "our DFT code", "known_error": "In our tests on over 100 crystals, our DFT code's and VASP's mean charges of an element differed by 0.01 e in the median, and by about 0.3 e at most, in perchlorates, where our DFT code's match a calculation with all the electrons."}, "notes": ["A Bader charge is not an oxidation state: in a salt it's usually smaller, and in an alloy it also counts how the atoms share the space.", "Our own script averages the atoms' charges, and gives any maximum of the density on a bond between two like atoms of a non-metal or metalloid to those atoms.", "Electrons between the atoms, as in an electride, count as an atom's unless the density has a maximum there.", "The remaining notes are on the crystal's structure and ground state.", "r²SCAN puts the magnetic metals Cr, Fe and Co too low in energy beside many of their compounds, so one that has been made can seem unstable, most of all where that element is among its competing phases.", "r²SCAN can give a metal moments that are too large, or that the real one lacks, and can choose the wrong order."], "caution": "The crystal's structure or ground state is in some doubt; see the notes after the results.", "structure": {"cell": {"a": 6.235}, "sites": [["Ti", "4a", 0, 0, 0], ["Fe", "4c", 0.25, 0.25, 0.25], ["Rh", "4d", 0.75, 0.75, 0.75], ["In", "4b", 0.5, 0.5, 0.5]], "relaxed_in": "r²SCAN", "starting_structure": "a calculated one from the Open Quantum Materials Database"}, "values": {"mean_charges_e": {"Ti": 1.38, "Fe": -0.24, "Rh": -1.29, "In": 0.15}, "mean_basin_volumes_Å3": {"Ti": 10.2, "Fe": 14.3, "Rh": 19.8, "In": 16.3}}, "ground_state": {"method": "r²SCAN", "program": "our DFT code", "energy_above_hull_meV_per_atom": 115, "magnetic_order": "antiferromagnetic"}, "notes_on_the_results": {"notes": ["The remaining notes are on the crystal's structure and ground state.", "In its magnetic order, a distortion strains the crystal by up to 0.8%, which is averaged out in the structure that is given."]}, "run_times": {"this_property": ["Our DFT code, r²SCAN single point with Bader charges (16 atoms, 864 k-points, spin-polarised): 1.7 min on 16 vCPUs (AMD EPYC)."]}}